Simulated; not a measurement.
{"formula": "SrSi", "space_group": "Cmcm", "property": "Bader charges", "method": {"name": "r²SCAN, with Bader's analysis of the density", "program": "our DFT code", "known_error": "In our tests on over 100 crystals, our DFT code's and VASP's mean charges of an element differed by 0.01 e in the median, and by about 0.3 e at most, in perchlorates, where our DFT code's match a calculation with all the electrons."}, "notes": ["A Bader charge is not an oxidation state: in a salt it's usually smaller, and in an alloy it also counts how the atoms share the space.", "Our own script averages the atoms' charges, and gives any maximum of the density on a bond between two like atoms of a non-metal or metalloid to those atoms.", "Electrons between the atoms, as in an electride, count as an atom's unless the density has a maximum there."], "values": {"mean_charges_e": {"Sr": 1.29, "Si": -1.29}, "mean_basin_volumes_Å3": {"Sr": 21.4, "Si": 34.0}}, "structure": {"cell": {"a": 4.825, "b": 11.32, "c": 4.054}, "sites": [["Sr", "4c", 0, 0.1385, 0.25], ["Si", "4c", 0, 0.4363, 0.25]], "relaxed_in": "r²SCAN", "starting_structure": "a measured one from the Crystallography Open Database"}, "ground_state": {"method": "r²SCAN", "program": "our DFT code", "energy_above_hull_meV_per_atom": 0, "magnetic_order": "none"}, "run_times": {"this_property": ["Our DFT code, r²SCAN single point with Bader charges (4 atoms, 1,920 k-points): 10 s on 4 vCPUs (AMD EPYC)."]}}